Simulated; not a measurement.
{"formula": "GaF3", "space_group": "Pnma", "property": "relaxed structure and formation energy", "method": {"name": "r²SCAN", "program": "dft", "known_error": "On oxides and halides in our tests, it missed measured formation enthalpies by 0.07 eV per atom and volumes by 1% on average. Its competing phases and elements may have used any of our builds. Put on one zero, their energies agreed within 0.13 meV per atom in nine of ten, but about one magnetic run in fifty ended in another state."}, "notes": ["The hull is built from a list of measured and predicted phases of these elements, in the same method. Most of those were relaxed by a learned potential and then loosely by DFT, which in a few left the potential's cell as it was.", "A label such as F1 counts that element's sites, in the structure's order.", "The formation energy is relative to α-Ga and F₂ molecules.", "The gap of a halide in r²SCAN is typically 25 to 35% too narrow, by our tests."], "values": {"formation_energy_eV_per_atom": -2.898, "energy_above_hull_meV_per_atom": 0, "cohesive_energy_eV_per_atom": 4.27, "band_gap_eV": 6.18, "gap_is_direct": true, "least_direct_gap_eV": 6.18, "density_g_per_cm3": 4.45, "volume_Å3_per_atom": 11.82, "magnetic_order": "none", "dimensions_of_bonding": 3, "is_polar": false, "nearest_neighbours_Å": {"Ga–F": 1.89}, "neighbours": {"Ga": "6 F at 1.89 Å [GaF₆ octahedron]", "F1": "2 Ga at 1.89 Å (147° apart)", "F2": "2 Ga at 1.89 Å (147° apart)"}, "shortest_distances_of_other_pairs_Å": {"Ga–Ga": 3.61}, "lowest_mixture_of_other_formulas": [{"formula": "GaF2", "space_group": "C2/c", "share_of_atoms": 0.75, "formation_energy_eV_per_atom": -2.484, "structure_is_from": "Alexandria"}, {"formula": "F2", "space_group": "C2/c", "share_of_atoms": 0.25, "formation_energy_eV_per_atom": -0.048, "structure_is_from": "the Materials Project"}], "energy_above_that_mixture_meV_per_atom": -1023}, "measured": ["Measured on GaF3 (R-3c): band gap 9.8 eV.", "Measured on GaF3 (rhombohedral, R-3c): band gap 9.6 eV.", "Measured on GaF3 (R-3c): cohesive energy 4.35 eV per atom (heats of formation).", "Measured on GaF3 (trigonal, R-3c): density 4.47 g/cm³ (heated in F2 at 630 C).", "Measured on GaF3 (rhombohedral, R-3c): density 4.47 g/cm³.", "Measured on GaF3 (R-3c): density 4.47 g/cm³ (298 K).", "Measured on GaF3 (hexagonal, R-3c): formation enthalpy -1163 kJ/mol.", "Measured on GaF3 (R-3c): formation enthalpy -1163 kJ/mol (298 K).", "Measured on GaF3 (R-3c): volume 11.77 Å³/atom (293 K, diffraction)."], "structure": {"cell": {"a": 5.217, "b": 7.247, "c": 5.004}, "sites": [["Ga", "4a", 0, 0, 0], ["F", "4c", 0.0214, 0.25, 0.106], ["F", "8d", 0.1989, 0.0524, 0.6941]], "relaxed_in": "r²SCAN", "before_relaxation": {"source": "a calculated one from the Open Quantum Materials Database", "space_group": "Pna2_1", "cell": {"a": 5.241, "b": 4.667, "c": 6.98}, "sites": [["Ga", "4a", 0.0067, 0.0002, 0], ["F", "4a", 0.0382, 0.8497, 0.2508], ["F", "4a", 0.1771, 0.3326, 0.4314], ["F", "4a", 0.1924, 0.3293, 0.0718]]}}, "notes_on_the_results": {"notes": ["DFT reaches this structure both by itself and after a learned potential has taken the relaxation's first steps. No distortion of lower symmetry was looked for, except any that an order of spins or orbitals brings, so the crystal may be unstable against one.", "The crystal's relaxation began in space group Pna2_1 with 16 atoms in the primitive cell, and ended within 0.03 Å of the higher symmetry of space group Pnma.", "Through its 6 F, Ga shares corners with 6 Ga (Ga–F–Ga 147°).", "Another structure of this formula, a measured one (COD 8100893) in space group R-3c, lies 4 meV per atom below the crystal, which counts as a tie, and its volume is about 3% smaller.", "No moments survive from a start with parallel spins.", "The band gap is direct, at Γ."]}, "run_times": {"relaxation_and_ground_state": ["The learned potential PET-MAD, first guess at the structure, which DFT may not use (16 atoms): 12 s on 4 vCPUs (Intel Xeon).", "r²SCAN single point, 3 runs (16 atoms): from 12 s (72 k-points, spin-polarised) to 41 s (200 k-points) on 4 vCPUs, summing to 65 s.", "r²SCAN relaxation, 3 runs (16 atoms): from 9 s (36 k-points, 5 steps) to 20 s (36 k-points, 2 steps) on 4 vCPUs, summing to 44 s.", "r²SCAN single point with band energies (16 atoms, 72 k-points, bands at 90 k-points): 12 s on 16 vCPUs (Intel Xeon).", "r²SCAN single point with band energies (16 atoms, 72 k-points, bands at 4 k-points): 19 s on 4 vCPUs (Intel Xeon).", "Together these used 13 vCPU-minutes."]}}